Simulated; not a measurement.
{"property": "core-level binding energies and their shifts (XPS)", "surface": "bare AlN(10-10)", "species": "SiH3(NiPr2) ((diisopropylamino)silane), adsorbed whole. Its N is bonded to 1 Al of the surface.", "structure_from": "r²SCAN+rVV10 in our DFT code relaxed it, after a search with a learned potential. It's the lowest structure found in which the adsorbate stays whole, but the search also met a lower product of a reaction. In that functional it lies at -1.64 eV from the clean slab and the free adsorbate.", "series": ["Core levels after adsorption of the monoaminosilanes on bare AlN(10-10), changing the amino group", "Core levels after adsorption of SiH3(NiPr2) on the bare nonpolar faces of hexagonal semiconductors, changing the compound"], "slab": "The slab was cut from the bulk crystal, with 4 bilayers and a bare, relaxed back. The lowest 2 are held. Here its cell has 48 Al, 49 N, Si, 17 H and 6 C in all, on 0.93 nm², which makes 1.08 of the added species per nm².", "definition": "A binding energy is the energy that takes one electron out of that atom's core shell, with the other electrons relaxed and the nuclei held, as in the main line of an X-ray photoelectron spectrum (XPS). It counts from the clean face's vacuum level, with the substrate's own lines held where they are on the clean face, as spectra are aligned in practice. A measured spectrum counts from the sample's Fermi level, and so lies several eV lower, so it's the distances between the lines here, the substrate's included, that compare with one. A shift is this line less the other, so that a positive one is a higher binding energy. Its initial-state part is the change in the depth of the shell's Kohn–Sham level without a hole, and its final-state part is the rest, which is negative where the hole is better screened. Satellites, multiplets and vibrations are left out.", "method": "Plane-wave PAW DFT in VASP 6.6.1, in r²SCAN, HSE06 and PBEsol, all on that one structure, with a cutoff of 450 eV, real-space projectors, Gaussian smearing of 0.05 eV, the Γ point, and the Coulomb kernel cut off across the vacuum. The PAW files are Al_GW, N_GW, Si_GW, H and C. Each energy is the difference of two self-consistent total energies, with and without the hole (ΔSCF). The hole is spherical and has no spin, and the rest of the core is frozen. The runs have no spin. The electron leaves the slab. Our own classical correction turns the thin slab, with a hole in every cell, into a thick solid with one hole. It treats the hole as a charge in a layered dielectric (after Komsa and Pasquarello, Phys. Rev. Lett. 110, 095505, 2013), whose permittivity is the slab's own answer to a field in r²SCAN. With a hole the bands' fillings are held, with few or no empty bands, so VASP's warnings of too few bands and of their order are expected. The energy is minimised until a step gains under 3 meV, or for at most 16 steps (twice, if those still gain over 30), in PBEsol from the ground state's orbitals, and then in each other functional from the last one's. That aims at the state which grows out of the ground state, though where the hole pulls an empty level down, electrons can drift into it. Charges are Bader's, from critic2, and count the hole's own. They're only a rough guide to a shift, since a hole makes its atom's basin swell, and the border between two atoms of one element moves easily. So a species' gain of Bader electrons overstates what the hole draws from the slab, most of all where its atom is bonded to the surface. A bond here is a distance within about 0.4 Å of the sum of two covalent radii.", "scale": "The calculation gives only differences, so each functional is made to match one measured line of each element, which no shift depends on: Si 2p3/2 at 107.1 eV in SiH4 gas (our estimate from the 107.3 eV that Ozaki et al., 2016 give for Si 2p, which we take for the doublet's centre); N 1s at 405.52 eV in NH3 gas (as given by Jana and Herbert, 2023); C 1s at 290.84 eV in CH4 gas (as given by Wang and Chong, 2025); Al 2p3/2 at 72.7 eV from the Fermi level in aluminium (as given by Preobrajenski et al., 2021), with HSE06 made to match r²SCAN on AlCl3 gas instead. ", "known_errors": "Our lab check was on OH, water and small molecules on oxides, half of them on TiO₂. r²SCAN missed 14 measured shifts between two lines of one element in one sample by 0.30 eV on average, or 11% of their mean size (HSE06 by 0.31 eV and PBEsol by 0.29 eV), and by 1.1 at most, and had the right sign in 14 of the 14 of 0.2 eV or more. It missed 4 distances between lines of unlike elements by 0.34 eV on average, or 0.16% (HSE06 by 0.26 eV and PBEsol by 0.53 eV), and by 0.5 at most. That met our own marks. It had no case like this one, with such a species on this sort of substrate, so these values' errors may be larger. The scale of Al is set in a metallic crystal, and carries over to other materials less well. On such scales r²SCAN's binding energies of gases were off from measurements by -0.1 to +0.1 eV for Sn, -1.2 to -0.3 eV for Ti, -1.1 to -0.3 eV for Cr, +0.3 to +0.4 eV for Fe and +0.2 to +0.9 eV for Co (at most 0.3%), and no other element was tested. A distance between such a line and another element's has that error too, and shifts between like compounds should be surer. On the molecules by which we chose the PAW files, r²SCAN's shifts differed on average from those of all-electron PySCF, whose whole core relaxes, by 0.18 eV for Si (7%; 6 molecules; 0.11 eV in the final-state part alone), 0.04 eV for N (1%; 8 molecules; 0.02 eV in the final-state part alone), 0.05 eV for C (1%; 10 molecules; 0.03 eV in the final-state part alone) and 0.15 eV for Al (6%; 6 molecules; 0.09 eV in the final-state part alone). In tests on a few insulators and semiconductors, a line moved by 0.03 eV on average and 0.16 at most with the holes twice as far apart, at the same coverage (21 holes, in PBEsol); by 0.03 eV on average and 0.10 at most with a thicker slab (9 holes, in PBEsol); by 0.01 eV on average and 0.08 at most with a finer k-mesh (15 holes, in PBEsol); by 0.03 eV on average and 0.13 at most with a cutoff of 600 eV and exact projectors (9 holes, in r²SCAN). Between our thin slabs of one compound, the distance of the substrate's own lines from each other varies by up to about 0.4 eV (0.7 in SrTiO₃). No shift of a surface species from a free molecule was checked against measurements, and such a one also has the error of the face's vacuum level. The lines are for this coverage, and include the field of the species in the other cells. In three PBEsol tests outside metals, a quarter of the coverage moved a line by 0.14 to 0.37 eV, or 14 to 27% of the species' change to the vacuum level. A line also depends on its structure: bonds 0.02 Å shorter moved one molecule's Hf 4f by 0.22 eV.", "substrate": {"about": "Its own lines are of a hole on one atom near the clean slab's middle, which is only 4 Å under its outermost atoms, moved by their initial-state shifts to the mean of that element's atoms there.", "binding_energy_eV": {"Al 2p3/2": {"r²SCAN": 77.53, "HSE06": 77.4, "PBEsol": 77.48}, "N 1s": {"r²SCAN": 401.11, "HSE06": 401.12, "PBEsol": 401.35}}, "electronic_permittivity_in_the_slab's_middle_in_r²SCAN": 4.4, "change_of_the_vacuum_level_from_the_clean_face's_in_r²SCAN_eV": -1.39}, "lines": [{"line": "Si 2p3/2", "atom": "Si1", "which_is": "Si in SiH3(NiPr2), bonded to 3 H and N", "atoms_like_it_with_itself": 1, "bond_lengths_ang": {"H": [1.46, 1.48, 1.51], "N": [1.79]}, "height_over_the_clean_face's_outermost_heavy_atom_ang": 2.6, "binding_energy_eV": {"r²SCAN": 106.91, "HSE06": 106.96, "PBEsol": 106.76}, "shifts": [{"from": "free SiH3(NiPr2)'s Si bonded to 3 H and N", "eV": {"r²SCAN": 0.49, "HSE06": 0.52, "PBEsol": 0.38}, "initial-state_part_in_r²SCAN_eV": 1.99, "final-state_part_in_r²SCAN_eV": -1.5}], "in_r²SCAN": {"bader_charge_without_and_with_the_hole_e": [2.71, 1.88], "species'_gain_of_bader_electrons_with_the_hole": 0.22, "correction_for_the_hole's_images_already_included_eV": 3.82}}, {"line": "N 1s", "atom": "N2", "which_is": "N in SiH3(NiPr2), bonded to 2 C and Si, and to Al of the surface", "atoms_like_it_with_itself": 1, "bond_lengths_ang": {"C": [1.53, 1.53], "Si": [1.79], "surface Al": [2.21]}, "height_over_the_clean_face's_outermost_heavy_atom_ang": 2.2, "binding_energy_eV": {"r²SCAN": 404.83, "HSE06": 404.89, "PBEsol": 404.9}, "shifts": [{"from": "the substrate's own line", "eV": {"r²SCAN": 3.72, "HSE06": 3.77, "PBEsol": 3.55}, "initial-state_part_in_r²SCAN_eV": 3.4, "final-state_part_in_r²SCAN_eV": 0.32}, {"from": "free SiH3(NiPr2)'s N bonded to 2 C and Si", "eV": {"r²SCAN": 1.19, "HSE06": 1.23, "PBEsol": 1.1}, "initial-state_part_in_r²SCAN_eV": 2.69, "final-state_part_in_r²SCAN_eV": -1.5}], "in_r²SCAN": {"bader_charge_without_and_with_the_hole_e": [-1.56, -1.35], "species'_gain_of_bader_electrons_with_the_hole": 0.17, "correction_for_the_hole's_images_already_included_eV": 3.85}}, {"line": "C 1s", "atom": "C3", "which_is": "C in SiH3(NiPr2), bonded to H, 2 C and N", "atoms_like_it_with_itself": 2, "bond_lengths_ang": {"H": [1.09], "C": [1.52, 1.52], "N": [1.53]}, "height_over_the_clean_face's_outermost_heavy_atom_ang": 2.9, "binding_energy_eV": {"r²SCAN": 291.41, "HSE06": 291.47, "PBEsol": 291.4}, "shifts": [{"from": "free SiH3(NiPr2)'s C bonded to H, N and 2 C", "eV": {"r²SCAN": 0.06, "HSE06": 0.06, "PBEsol": -0.03}, "initial-state_part_in_r²SCAN_eV": 1.29, "final-state_part_in_r²SCAN_eV": -1.23}], "in_r²SCAN": {"bader_charge_without_and_with_the_hole_e": [0.27, -0.75], "species'_gain_of_bader_electrons_with_the_hole": 0.15, "range_of_the_like_atoms'_initial-state_shifts_from_this_one_eV": [0.0, 0.11], "correction_for_the_hole's_images_already_included_eV": 3.95}}, {"line": "C 1s", "atom": "C4", "which_is": "C in SiH3(NiPr2), bonded to 3 H and C", "atoms_like_it_with_itself": 1, "bond_lengths_ang": {"H": [1.09, 1.09, 1.09], "C": [1.52]}, "height_over_the_clean_face's_outermost_heavy_atom_ang": 2.9, "binding_energy_eV": {"r²SCAN": 290.1, "HSE06": 290.1, "PBEsol": 290.05}, "shifts": [{"from": "free SiH3(NiPr2)'s C bonded to 3 H and C", "eV": {"r²SCAN": -0.2, "HSE06": -0.21, "PBEsol": -0.28}, "initial-state_part_in_r²SCAN_eV": 0.99, "final-state_part_in_r²SCAN_eV": -1.19}], "in_r²SCAN": {"bader_charge_without_and_with_the_hole_e": [-0.06, -1.12], "species'_gain_of_bader_electrons_with_the_hole": 0.13, "correction_for_the_hole's_images_already_included_eV": 3.95}}, {"line": "C 1s", "atom": "C5", "which_is": "C in SiH3(NiPr2), bonded to 3 H and C", "atoms_like_it_with_itself": 3, "bond_lengths_ang": {"H": [1.09, 1.09, 1.09], "C": [1.53]}, "height_over_the_clean_face's_outermost_heavy_atom_ang": 3.7, "binding_energy_eV": {"r²SCAN": 290.68, "HSE06": 290.69, "PBEsol": 290.61}, "shifts": [{"from": "free SiH3(NiPr2)'s C bonded to 3 H and C", "eV": {"r²SCAN": 0.38, "HSE06": 0.38, "PBEsol": 0.28}, "initial-state_part_in_r²SCAN_eV": 1.49, "final-state_part_in_r²SCAN_eV": -1.11}], "in_r²SCAN": {"bader_charge_without_and_with_the_hole_e": [-0.05, -1.11], "species'_gain_of_bader_electrons_with_the_hole": 0.15, "range_of_the_like_atoms'_initial-state_shifts_from_this_one_eV": [-0.08, 0.22], "correction_for_the_hole's_images_already_included_eV": 4.05}}, {"line": "Al 2p3/2", "atom": "Al6", "which_is": "surface Al bonded to 3 N, and to N of the species", "atoms_like_it_with_itself": 1, "bond_lengths_ang": {"N": [1.79, 1.88, 1.89], "species N": [2.21]}, "height_over_the_clean_face's_outermost_heavy_atom_ang": 0.0, "binding_energy_eV": {"r²SCAN": 78.07, "HSE06": 78.0, "PBEsol": 77.98}, "shifts": [{"from": "the substrate's own line", "eV": {"r²SCAN": 0.54, "HSE06": 0.59, "PBEsol": 0.5}, "initial-state_part_in_r²SCAN_eV": 0.51, "final-state_part_in_r²SCAN_eV": 0.03}], "in_r²SCAN": {"bader_charge_without_and_with_the_hole_e": [2.38, 2.59], "correction_for_the_hole's_images_already_included_eV": 3.53}}], "agreement_of_the_functionals": {"shifts_whose_sign_they_agree_on": 6, "shifts_whose_sign_they_disagree_on": 0, "other_shifts_within_0.1_eV_of_zero_in_one_or_more": 1, "their_mean_span": "0.12 eV, or 13% of the shifts' mean size"}, "clean_face's_top_atoms'_binding_energies_in_r²SCAN_eV": ["N bonded to 3 Al, 0.0 Å deep: 400.17", "Al bonded to 3 N, 0.2 Å deep: 78.31", "Al bonded to 4 N, 0.8 Å deep: 77.14", "N bonded to 4 Al, 0.8 Å deep: 401.69"], "structure": {"about": "In Å, with z along the outward normal. The atoms with lines are numbered, and the rest of the species and the slab's nearest atoms follow.", "cell_ang": [[10.556, 0.0, 0.0], [-4.685, 8.773, 0.0], [0.0, 0.0, 24.0]], "atoms": ["Si1 0.00 0.00 0.00", "N2 -1.76 -0.03 -0.36", "C3 -2.52 1.09 0.37", "C4 -1.72 2.39 0.37", "C5 -1.85 -2.15 1.15", "Al6 -2.00 0.34 -2.52", "H 0.60 -1.26 -0.43", "H 0.25 0.28 1.43", "H 0.63 1.15 -0.74", "C -3.83 -1.52 -0.26", "C -2.30 -1.44 -0.13", "C -2.92 0.76 1.80", "H -4.33 -1.69 0.69", "H -4.28 -0.60 -0.65", "H -4.05 -2.41 -0.88", "H -1.84 -2.01 -0.94", "H -2.25 -1.72 2.06", "H -0.76 -2.19 1.23", "H -2.20 -3.18 1.08", "H -3.41 1.27 -0.24", "H -2.05 0.56 2.43", "H -3.61 -0.07 1.88", "H -3.41 1.64 2.21", "H -1.31 2.65 -0.61", "H -2.40 3.20 0.67", "H -0.91 2.37 1.11", "N -2.85 1.91 -2.58", "N -0.31 0.41 -3.36", "N -3.00 -1.02 -3.36", "Al 0.72 1.78 -2.71", "N 5.40 6.24 -2.57", "Al -4.73 -1.12 -2.74", "N -0.10 3.35 -2.56", "N 2.66 4.81 -2.55", "Al 3.74 6.06 -3.35", "N -5.57 0.43 -2.56", "N 8.12 7.72 -2.56", "Al -1.74 3.12 -3.36", "Al 6.47 7.52 -3.34", "Al -4.47 1.66 -3.35", "N -5.75 -2.50 -3.40", "Al -3.30 -0.49 -5.20", "Al -0.60 0.96 -5.20", "Al 1.00 4.59 -3.33", "N 2.44 1.88 -3.39", "Al 6.22 4.70 -2.80", "N -4.21 1.17 -5.21", "N -1.47 2.63 -5.21"]}, "run_times": ["the ground state of a slab in VASP, in PBEsol and then r²SCAN and then HSE06, with its answer to a field (121 atoms): 788 s on 16 vCPUs (AMD EPYC).", "a core hole of a slab in VASP, in PBEsol and then r²SCAN and then HSE06, 6 runs (121 atoms): 370 to 545 s each on 16 vCPUs (AMD EPYC, Intel Xeon)."]}